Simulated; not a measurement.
{"molecule": "Pd(OH)2", "what": "How dihydroxopalladium ionises, takes up an electron and breaks into ions, in the gas", "formula": "H2O2Pd", "ligands": {"OH": "hydroxo"}, "about": "Each species is calculated as one molecule in vacuum, in its lowest form found. Molecules are chosen to fill series, and some have never been made.", "series": ["The ions of M(OH)2, in the gas", "The ions of Pd(OH)X, in the gas", "The ions of PdX2, in the gas", "The ions of PdCp₂₋ₙ(OH)ₙ, in the gas", "The ions of Pd(allyl)₂₋ₙ(OH)ₙ, in the gas", "The ions of Pd(OH)₂₋ₙ(acac)ₙ, in the gas", "The ions of Pd(OH)₂₋ₙ(hfac)ₙ, in the gas", "Ions by the loss of OH from M(OH)2, in the gas", "Ions by the loss of OH from Pd(OH)X, in the gas", "Ions by the loss of X from Pd(OH)X, in the gas", "Ions by the loss of X from PdX2, in the gas"], "method": {"program": "PySCF 2.15.1, with density fitting. Our own code converges most of its orbitals, by direct minimisation, moves the atoms, and does some of its sums in a faster order.", "structures": "Relaxed in ωB97X-D3(BJ) and def2-TZVP (def2-SVP on C and H past 12 atoms), with core potentials beyond Kr, and with diffuse s and p functions for an anion. Differences of its forces gave the harmonic vibrations. Hirshfeld's charges and spins rest on spherical, spin-restricted Hartree–Fock atoms in their ground configurations, with fractional fillings.", "search": "A neutral's shapes, conformers and spins were searched with the learned potential OrbMol-v2, and then with DFT. Each ion was relaxed in its likely spins, first in def2-SVP, from the neutral's structure, from forms that the potential proposed and, with up to 8 atoms, from stretched and bent ones. It's the lowest form that any start reached, even if its bonds changed. Other isomers weren't searched for, and may lie lower.", "energies": "Differences of single points on those structures, with all electrons and scalar relativity (X2C), in x2c-TZVPPall with diffuse s, p and d functions (on H, x2c-TZVPall with a diffuse s). Each electronic state is the lowest found in ωB97X-D3(BJ), and the other methods start from it. Open shells are unrestricted, and so is a singlet where that was found to lower it. The main method is ωB97M-V, whose VV10 term is added after convergence, and B2GP-PLYP is a double hybrid. Each species has the spin that is lowest in ωB97M-V, unless all three other functionals put another lower. PBE0, and r²SCAN more so, tend to spread a hole or an extra electron too widely, which makes such ions too stable. An anion counts only if it holds its electron, in ωB97M-V and at its own structure, since the energy of one that doesn't depends on the basis.", "CCSD(T)": "On BHandHLYP's determinant of the same state, in x2c-QZVPPall with diffuse s to f functions (on H, x2c-TZVPPall with diffuse s and p). The empty orbitals are cut to the natural ones with fillings over about 10⁻⁴, and MP2 adds the rest. The valence is correlated, with the outer core of groups 1 to 12 and the filled d shell of groups 13 and 14. It isn't extrapolated to a complete basis.", "shared_terms": "Every method's value includes the same spin–orbit shift, from two-component X2C with Boettger's screening, in a split-valence basis, with 30% exact and 70% non-collinear Slater exchange, whose spin part is scaled where a transition metal's spin would otherwise change. In tests that scaling itself lowered a state by up to 0.14 eV (2% of an ionisation energy), and which states had it isn't recorded. The shift can also miss much of a degenerate level's lowering, which matters most in small radicals of heavy metals. Adiabatic values and thresholds are for 0 K, with the same unscaled zero-point energies. Vertical ones have none. An affinity is positive where the anion lies below the neutral.", "neutrals_whose_search_was_refined_in_PBE0-D3(BJ)_in_dft": ["OH"]}, "checks_against_measurements": ["On 24 measured vertical ionisation energies of transition metals' compounds (d⁰ and d¹⁰ halides and oxides, metallocenes and two carbonyls), ωB97M-V is off by a mean of 0.22 eV (2.3%), which passes the limit of 5% that was set beforehand, as do its trends. It had no case like this one, so this counts as unchecked.", "On 23 measured adiabatic ionisation energies of transition metals' compounds (small oxides, carbonyls, Cp compounds and three monofluorides), ωB97M-V is off by a mean of 0.22 eV (2.9%), which passes the limit of 5% that was set beforehand, as do its trends. It had no case like this one, so this counts as unchecked.", "On 36 measured adiabatic electron affinities of transition metals' compounds (mostly oxides and carbonyls, with only two halides), ωB97M-V is off by a mean of 0.20 eV (9.8%), which passes the limit of 12% that was set beforehand, as do its trends. It had no case like this one, so this counts as unchecked.", "On 14 measured vertical detachment energies (two thirds of them of metal halides' closed-shell anions), ωB97M-V is off by a mean of 0.13 eV (2.7%), but that is too few to judge. It gave no value for 1 more. Its mean signed error is -2.0%, and its largest is 0.22 eV. Its differences between related molecules are 17% off, and 5 of the 5 that are clearly not zero have the right sign. The other methods' mean errors are PBE0-D3(BJ) 11.1% on 14, r²SCAN-D4 15.0% on 14, B2GP-PLYP-D3(BJ) 5.4% on 14, CCSD(T) 1.2% on 14.", "On 16 measured thresholds of dissociative ionisation (of halomethanes, three hydrides and three carbonyls), ωB97M-V is off by a mean of 0.25 eV (2.1%), which passes the limit of 3% that was set beforehand, as do its trends. It had no case like this one, so this counts as unchecked.", "Vertical affinities and the other thresholds have no check of their own."], "check_of_the_search": "120 of these molecules, of up to 25 atoms, were drawn at random and calculated again from other starts, with twice the search. Of 63 main-group ones, 59 kept their ionisation energies and adiabatic affinity within 0.05 eV (about 0.5% of an ionisation energy), and in 1 a value changed by over 0.2 eV or only one search found the ion. Of 57 with a transition metal, 54 kept their ionisation energies and adiabatic affinity within 0.05 eV (about 0.5% of an ionisation energy), and in none a value changed by over 0.2 eV or only one search found the ion.", "check_in_a_second_code": "Psi4 1.11 repeated ωB97M-V's single points for 56 small molecules drawn at random, from its own first guess and with no search for the electronic state. Of 99 adiabatic ionisation energies and affinities, 88 agree within 0.02 eV (about 0.2% of an ionisation energy, or 1% of an affinity), and 9 differ by over 0.1 eV. In 8 of those Psi4's total energies are the higher, as they would be if it stopped in a higher state. The median difference is 0.3 meV. ", "doubts": ["Some of these results are doubtful; see the notes after them."], "ionisation": {"vertical_ionisation_energy": {"eV": {"ωB97M-V": 9.94, "PBE0-D3(BJ)": 9.86, "r²SCAN-D4": 9.78, "B2GP-PLYP-D3(BJ)": 10.24, "CCSD(T)": 10.06}, "agreement": "They agree on its sign, and span 0.46 eV (5% of ωB97M-V's).", "of_which_eV": {"spin–orbit": 0.0}}, "adiabatic_ionisation_energy": {"eV": {"ωB97M-V": 9.68, "PBE0-D3(BJ)": 9.56, "r²SCAN-D4": 9.44, "B2GP-PLYP-D3(BJ)": 9.99, "CCSD(T)": 9.84}, "agreement": "They agree on its sign, and span 0.55 eV (6% of ωB97M-V's).", "of_which_eV": {"zero-point": -0.05, "spin–orbit": 0.01}}, "the_ion's_relaxation_from_the_neutral's_structure_in_ωB97M-V_eV": -0.22, "the_orbital_that_is_emptied_in_ωB97M-V": {"percent_on": {"O 2p": 76, "Pd 4d": 22}, "rms_radius_Å": 1.3, "without_that_electron_it_is_a": "doublet"}}, "attachment": {"vertical_electron_affinity": {"eV": {"ωB97M-V": 2.24, "PBE0-D3(BJ)": 2.11, "r²SCAN-D4": 2.09, "B2GP-PLYP-D3(BJ)": 2.39, "CCSD(T)": 2.45}, "agreement": "They agree on its sign, and span 0.36 eV (16% of ωB97M-V's).", "of_which_eV": {"spin–orbit": 0.0}}, "adiabatic_electron_affinity": {"eV": {"ωB97M-V": 2.46, "PBE0-D3(BJ)": 2.29, "r²SCAN-D4": 2.27, "B2GP-PLYP-D3(BJ)": 2.55, "CCSD(T)": 2.63}, "agreement": "They agree on its sign, and span 0.36 eV (15% of ωB97M-V's).", "of_which_eV": {"zero-point": 0.03, "spin–orbit": 0.01}}, "anion's_vertical_detachment_energy": {"eV": {"ωB97M-V": 2.61, "PBE0-D3(BJ)": 2.44, "r²SCAN-D4": 2.39, "B2GP-PLYP-D3(BJ)": 2.73, "CCSD(T)": 2.79}, "agreement": "They agree on its sign, and span 0.40 eV (15% of ωB97M-V's).", "of_which_eV": {"spin–orbit": 0.0}}, "the_ion's_relaxation_from_the_neutral's_structure_in_ωB97M-V_eV": -0.18, "the_extra_electron's_orbital_in_the_relaxed_anion_in_ωB97M-V": {"percent_on": {"Pd 4d": 55, "O 2p": 17, "Pd 5s": 14, "beyond the free atoms' filled and partly filled shells": 13}, "rms_radius_Å": 1.5, "without_that_electron_it_is_a": "triplet"}}, "breaking": {"a_threshold_is": "The least energy that an electron has to bring, for two parts at rest in their lowest forms. An ion can appear later than that, since no barrier or rate of breaking is calculated, and attachment happens only at the molecule's resonances, which aren't calculated either. A negative threshold means that the step gives out energy. To break a bond into neutrals or an ion pair, an electron usually has to excite the molecule first, which can take several eV more than the energy given. Only the breaks that are listed were calculated, and another, such as one within a ligand or the loss of H2 or HX, may need less.", "breaks": [{"parts": [{"species": "Pd(OH)", "name": "hydroxopalladium", "spins": {"Pd(OH)": "doublet", "Pd(OH)⁺": "triplet", "Pd(OH)⁻": "singlet"}, "in_ωB97M-V_eV": {"adiabatic ionisation energy": 8.95, "adiabatic electron affinity": 1.18}}, {"species": "OH", "name": "hydroxyl radical", "spins": {"OH": "doublet", "OH⁺": "triplet", "OH⁻": "singlet"}, "in_ωB97M-V_eV": {"adiabatic ionisation energy": 12.98, "adiabatic electron affinity": 1.7}}], "thresholds": [{"bond dissociation energy at 0 K": "Pd(OH)2 → Pd(OH) + OH", "eV": {"ωB97M-V": 2.32, "PBE0-D3(BJ)": 2.52, "r²SCAN-D4": 2.87, "B2GP-PLYP-D3(BJ)": 2.43, "CCSD(T)": 2.5}, "agreement": "They agree on its sign, and span 0.55 eV (24% of ωB97M-V's).", "of_which_eV": {"zero-point": -0.15, "spin–orbit": -0.02}}, {"dissociative ionisation": "e⁻ + Pd(OH)2 → Pd(OH)⁺ + OH + 2 e⁻", "eV": {"ωB97M-V": 11.28, "PBE0-D3(BJ)": 11.37, "r²SCAN-D4": 11.62, "B2GP-PLYP-D3(BJ)": 11.6, "CCSD(T)": 11.51}, "agreement": "They agree on its sign, and span 0.34 eV (3% of ωB97M-V's).", "of_which_eV": {"zero-point": -0.17, "spin–orbit": 0.01}, "dissociation_energy_of_Pd(OH)2⁺_into_these_in_ωB97M-V_eV": 1.59}, {"dissociative ionisation": "e⁻ + Pd(OH)2 → Pd(OH) + OH⁺ + 2 e⁻", "eV": {"ωB97M-V": 15.3, "PBE0-D3(BJ)": 15.48, "r²SCAN-D4": 15.86, "B2GP-PLYP-D3(BJ)": 15.36, "CCSD(T)": 15.42}, "agreement": "They agree on its sign, and span 0.56 eV (4% of ωB97M-V's).", "of_which_eV": {"zero-point": -0.19, "spin–orbit": -0.02}, "dissociation_energy_of_Pd(OH)2⁺_into_these_in_ωB97M-V_eV": 5.62}, {"dissociative attachment": "e⁻ + Pd(OH)2 → Pd(OH)⁻ + OH", "eV": {"ωB97M-V": 1.14, "PBE0-D3(BJ)": 1.29, "r²SCAN-D4": 1.44, "B2GP-PLYP-D3(BJ)": 0.89, "CCSD(T)": 1.0}, "agreement": "They agree on its sign, and span 0.55 eV (48% of ωB97M-V's).", "of_which_eV": {"zero-point": -0.17, "spin–orbit": 0.0}, "dissociation_energy_of_Pd(OH)2⁻_into_these_in_ωB97M-V_eV": 3.6}, {"dissociative attachment": "e⁻ + Pd(OH)2 → Pd(OH) + OH⁻", "eV": {"ωB97M-V": 0.62, "PBE0-D3(BJ)": 0.94, "r²SCAN-D4": 1.26, "B2GP-PLYP-D3(BJ)": 0.69, "CCSD(T)": 0.72}, "agreement": "They agree on its sign, and span 0.64 eV (103% of ωB97M-V's).", "of_which_eV": {"zero-point": -0.15, "spin–orbit": -0.02}, "dissociation_energy_of_Pd(OH)2⁻_into_these_in_ωB97M-V_eV": 3.08}, {"ion pair": "e⁻ + Pd(OH)2 → Pd(OH)⁺ + OH⁻ + e⁻", "eV": {"ωB97M-V": 9.57, "PBE0-D3(BJ)": 9.79, "r²SCAN-D4": 10.01, "B2GP-PLYP-D3(BJ)": 9.86, "CCSD(T)": 9.73}, "agreement": "They agree on its sign, and span 0.44 eV (5% of ωB97M-V's).", "of_which_eV": {"zero-point": -0.17, "spin–orbit": 0.01}}]}], "notes": ["In ωB97M-V the lowest dissociative ionisation here is e⁻ + Pd(OH)2 → Pd(OH)⁺ + OH + 2 e⁻, at 11.28 eV. It's the lowest in the other methods too.", "In ωB97M-V the lowest dissociative attachment here is e⁻ + Pd(OH)2 → Pd(OH) + OH⁻, at 0.62 eV. It's the lowest in the other methods too."]}, "structures": [{"species": "Pd(OH)2", "spin": "triplet", "⟨S²⟩_in_ωB97M-V": 2.01, "spins_relaxed": ["singlet", "triplet"], "electronic_energies_of_other_low_spins_over_this_one_eV": {"singlet": {"ωB97M-V": 0.2, "PBE0-D3(BJ)": 0.15, "r²SCAN-D4": 0.11, "B2GP-PLYP-D3(BJ)": 0.16, "note": "This is a mixture of spins (⟨S²⟩ is 1.01 in ωB97M-V), so the pure singlet's gap may differ much. It's probably about twice as large."}}, "starts_relaxed": {"by the learned potential": 66, "by DFT": 12}, "in_ωB97X-D3(BJ)": {"parts": [{"part": "Pd", "count": 1, "Hirshfeld_charge_e": 0.66, "Hirshfeld_spin": 1.41}, {"part": "OH", "count": 2, "distances_Å": {"Pd–O": 1.889}, "Hirshfeld_charge_e": -0.33, "Hirshfeld_spin": 0.29}], "angles_degrees": {"O–Pd–O": [180]}, "zero_point_energy_eV": 0.707, "harmonic_wavenumbers_cm⁻¹": "107 207 542 617 675 709 811 3868 3873", "atoms_Å": "Pd 0.000 0.000 0.000; O 1.809 0.341 0.423; H 2.457 -0.356 0.285; O -1.809 -0.341 -0.426; H -2.457 0.356 -0.289"}}, {"species": "Pd(OH)2⁺", "spin": "quartet", "⟨S²⟩_in_ωB97M-V": 3.76, "spins_relaxed": ["doublet", "quartet"], "electronic_energies_of_other_low_spins_over_this_one_eV": {"doublet": {"ωB97M-V": 0.19, "PBE0-D3(BJ)": 0.22, "r²SCAN-D4": 0.26, "B2GP-PLYP-D3(BJ)": 0.16, "note": "This is a mixture of spins (⟨S²⟩ is 1.72 in ωB97M-V), so the pure doublet's gap may differ much."}}, "starts_relaxed": {"by the learned potential": 44, "by DFT": 9}, "in_ωB97X-D3(BJ)": {"parts": [{"part": "Pd", "count": 1, "Hirshfeld_charge_e": 0.89, "Hirshfeld_spin": 1.5}, {"part": "OH", "count": 2, "distances_Å": {"Pd–O": 1.885}, "Hirshfeld_charge_e": 0.06, "Hirshfeld_spin": 0.75}], "angles_degrees": {"O–Pd–O": [175]}, "zero_point_energy_eV": 0.657, "harmonic_wavenumbers_cm⁻¹": "137 141 472 478 606 644 700 3704 3716", "atoms_Å": "Pd 0.000 0.000 0.000; O 1.826 0.218 0.410; H 2.562 0.254 -0.231; O -1.833 -0.330 -0.286; H -2.520 0.339 -0.469"}}, {"species": "Pd(OH)2⁻", "spin": "doublet", "⟨S²⟩_in_ωB97M-V": 0.75, "spins_relaxed": ["doublet", "quartet"], "starts_relaxed": {"by the learned potential": 24, "by DFT": 6}, "in_ωB97X-D3(BJ)": {"parts": [{"part": "Pd", "count": 1, "Hirshfeld_charge_e": 0.14, "Hirshfeld_spin": 0.79}, {"part": "OH", "count": 2, "distances_Å": {"Pd–O": 1.983}, "Hirshfeld_charge_e": -0.57, "Hirshfeld_spin": 0.1}], "angles_degrees": {"O–Pd–O": [180]}, "zero_point_energy_eV": 0.673, "harmonic_wavenumbers_cm⁻¹": "101 181 428 472 539 695 734 3854 3855", "atoms_Å": "Pd 0.000 0.000 0.000; O 1.318 -0.934 -1.150; H 2.191 -0.791 -0.775; O -1.313 0.935 1.155; H -2.188 0.789 0.785"}}], "notes_on_the_results": {"doubts": ["In ωB97M-V, Pd(OH)2⁺ at the neutral's structure is a mixture of spins (⟨S²⟩ is 1.51, against 0.75 for a pure doublet), and no energy is corrected for that."]}, "run_times": ["search over shapes, conformers and spins, with the learned potential OrbMol-v2, 2 runs (3 to 5 atoms): 10 to 21 s each on 4 vCPUs (AMD EPYC).", "ωB97X-D3(BJ) relaxations of a neutral species, with its vibrations, and its single points in four functionals and with spin–orbit coupling, and its ions at that structure, its Hartree–Fock orbitals and its dipole in small fields, in PySCF, 3 runs (2 to 5 atoms): 21 to 871 s each on 4 vCPUs (AMD EPYC).", "CCSD(T) in a quadruple-zeta basis, in PySCF, 9 runs (3 to 5 atoms): 114 to 531 s each on 8 vCPUs (AMD EPYC, Intel Xeon).", "search over the ions' shapes, conformers and spins, with the learned potential OrbMol-v2, 2 runs (3 to 5 atoms): 15 to 37 s each on 4 vCPUs (AMD EPYC).", "ωB97X-D3(BJ) relaxations of a cation, with its vibrations, and its single points in four functionals and with spin–orbit coupling, in PySCF, 3 runs (2 to 5 atoms): 16 to 429 s each on 4 vCPUs (AMD EPYC).", "ωB97X-D3(BJ) relaxations of an anion, with its vibrations, and its single points in four functionals and with spin–orbit coupling, in PySCF, 3 runs (2 to 5 atoms): 16 to 369 s each on 4 vCPUs (AMD EPYC).", "CCSD(T) in a quadruple-zeta basis, in PySCF, 3 runs (2 atoms): 8 s each on 4 vCPUs (AMD EPYC)."]}